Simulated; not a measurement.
{"formula": "Tl3InSn3S8", "space_group": "R-3m", "property": "optical response and colour of a metal", "method": {"name": "r²SCAN+rVV10", "program": "dft", "known_error": "In our tests on 21 metals, its reflectance near 633 nm missed the measured one by 4 percentage points in the median, but by 19 to 28 in copper, TiN and AuAl₂, and in an earlier test by 38 in VN."}, "notes": ["The spectrum is that of independent particles, without local fields or spin–orbit coupling. The free electrons' damping isn't calculated, but taken as 0.1 eV. The transitions between bands are smeared by 0.1 eV, and their lifetimes, which would smooth peaks and dips, are left out.", "A reflectance is a flat surface's at normal incidence, and the colour is that of its mirror reflection in daylight. They and ε are means over polarisations. The film is free-standing and has that mean ε, and the sunlight is AM1.5G. The sphere is far smaller than the wavelength, and a value for a range is a mean over photon energy. The dip is the lowest clear local minimum from 390 to 750 nm, and its place is only rough.", "The lowest plasmon is taken as the first energy at which ε₁ rises through zero with an ε₂ under 2, or under 5 if that zero is sharp. The strongest peak of energy loss can lie far higher. Over 8 eV ε₁ often grazes zero, so the plasmon can be many eV wide, and another zero could have counted. Its energy hasn't been tested against measurement."], "structure": {"cell": {"a": 7.601, "c": 22.556}, "sites": [["Tl", "9d", 0.5, 0, 0.5], ["In", "3a", 0, 0, 0], ["Sn", "9e", 0.5, 0, 0], ["S", "6c", 0, 0, 0.2663], ["S", "18h", 0.1661, 0.8339, 0.0656]], "relaxed_in": "r²SCAN+rVV10", "starting_structure": "a calculated one from the Alexandria database"}, "values": {"unscreened_plasma_energy_of_free_electrons_eV": 2.76, "least_unscreened_plasma_energy_over_polarisations_eV": 2.58, "polarisation_of_plasmon_and_onset": "along c", "lowest_plasmon_eV": 15.17, "interband_onset_eV": null, "reflectance_percent": {"450 nm": 29, "550 nm": 29, "633 nm": 31, "650 nm": 30}, "permittivity_at_633_nm": {"ε1": 9.9, "ε2": 5.0}, "dip_in_reflectance": {"wavelength_nm": 510, "reflectance_percent": 26}, "interband_ε2": {"0.5 eV": 6.9, "0.75 eV": 1.8, "1 eV": 1.5, "1.25 eV": 2.0, "1.5 eV": 3.3, "2 eV": 5.5, "3 eV": 6.0, "5 eV": 12}, "colour_CIELAB": {"L*": 61, "a*": 4, "b*": 1, "C*": 4}, "sunlight_absorbed_by_an_opaque_piece_percent": 70, "daylight_through_a_10_nm_film_percent": 53, "width_of_hyperbolic_range_eV": 0.0, "absorption_of_a_small_sphere_in_water_um2_per_um3": {"400 to 700 nm": 7.9, "700 to 1350 nm": 4.1}, "mean_interband_ε2_from_800_to_2500_nm": 2.5}, "ground_state": {"method": "r²SCAN+rVV10", "program": "dft", "energy_above_hull_meV_per_atom": 49, "magnetic_order": "none"}, "notes_on_the_results": {"notes": ["The free electrons' plasma energy is 2.76 eV (2.6 across c and 3.1 along c). The plasmon is given for light polarised along c, where the crystal conducts best. That polarisation's ε₁ first rises through zero at 0.91 eV, but with an ε₂ of 4.3 that is too damped to count as a plasmon. With such a loss a zero counts only if its width is under a fifth of its energy, and this one's width is 0.29 eV, which depends on the assumed damping. The lowest zero that is sharp, or has little loss, is the plasmon at 15.17 eV. By axis, the lowest plasmons are: 0.90 eV across c and none under 8 eV (a zero at 0.91 eV is too damped) along c.", "Up to 8 eV, the mean ε₂ of the transitions between bands has local peaks of 6.5 at 2.2 eV and 13 at 4.4 eV. For light polarised along c, the ε₂ of the transitions between bands is already over 1 at 0.3 eV, the lowest energy that is looked at, so no onset is given. A clear window, in which it stays under 1 just above the plasmon, is looked for only where the plasmon lies under 5 eV.", "At 633 nm, depending on the polarisation, it reflects 30% across c and 33% along c, a contrast of 4 points by the unrounded values.", "Between 0.5 and 5 eV, a small sphere of it in water absorbs with its most prominent peak at 0.79 eV, where its cross-section for each volume is 31 μm² per μm³ and ε is −3.3 + 2.2i for the polarisation that absorbs most. By 5 eV that cross-section has risen further, to 41. The sphere's plasmon needs ε₁ near −3.5 and a small ε₂.", "From 4.68 eV to 5.35 eV, ε₁ is negative for one polarisation and positive for another. But to count as hyperbolic it has to be larger in size than ε₂ in both, and no such range is 0.05 eV wide. Within that stretch it comes nearest at 4.88 eV, where ε is 2.6 + 12i across c and −2.7 + 12i along c."]}, "run_times": {"this_property": ["r²SCAN+rVV10 single point with independent-particle optics (15 atoms, 196 k-points, 177 bands, k·p interpolation between the k-points): 50 s on 16 vCPUs (Intel Xeon)."]}}